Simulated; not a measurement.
{"formula": "LiTa6O15", "space_group": "Pmc2_1", "property": "Bader charges", "method": {"name": "r²SCAN, with Bader's analysis of the density", "program": "our DFT code", "known_error": "In our tests on over 100 crystals, our DFT code's and VASP's mean charges of an element differed by 0.01 e in the median, and by about 0.3 e at most, in perchlorates, where our DFT code's match a calculation with all the electrons."}, "notes": ["Sites are numbered by element in the order of the structure's list, and are given only where an element's atoms differ by 0.05 e or more.", "A Bader charge is not an oxidation state: in a salt it's usually smaller, and in an alloy it also counts how the atoms share the space.", "Our own script averages the atoms' charges, and gives any maximum of the density on a bond between two like atoms of a non-metal or metalloid to those atoms.", "Electrons between the atoms, as in an electride, count as an atom's unless the density has a maximum there.", "The values leave out spin–orbit coupling."], "values": {"mean_charges_e": {"Li": 0.91, "Ta": 2.97, "O": -1.25}, "charges_of_unlike_sites_e": {"Ta1": 3.08, "Ta2": 3.08, "Ta3": 3.09, "Ta4": 3.05, "Ta5": 3.08, "Ta6": 2.42, "O1": -1.28, "O2": -1.22, "O3": -1.21, "O4": -1.2, "O5": -1.28, "O6": -1.22, "O7": -1.27, "O8": -1.28, "O9": -1.34, "O10": -1.21, "O11": -1.19, "O12": -1.19, "O13": -1.26, "O14": -1.26, "O15": -1.29}, "mean_basin_volumes_Å3": {"Li": 3.5, "Ta": 10.7, "O": 14.8}}, "structure": {"cell": {"a": 3.861, "b": 8.984, "c": 16.851}, "sites": [["Li", "2a", 0, 0.1542, 0], ["Ta", "2b", 0.5, 0.0487, 0.1154], ["Ta", "2b", 0.5, 0.1843, 0.8047], ["Ta", "2b", 0.5, 0.1866, 0.422], ["Ta", "2b", 0.5, 0.3157, 0.6113], ["Ta", "2b", 0.5, 0.3967, 0.9923], ["Ta", "2b", 0.5, 0.3992, 0.2313], ["O", "2a", 0, 0.0525, 0.105], ["O", "2a", 0, 0.1776, 0.7988], ["O", "2a", 0, 0.1883, 0.4221], ["O", "2a", 0, 0.315, 0.6136], ["O", "2a", 0, 0.3769, 0.9984], ["O", "2b", 0.5, 0.0041, 0.8685], ["O", "2b", 0.5, 0.1278, 0.6865], ["O", "2b", 0.5, 0.1299, 0.5371], ["O", "2b", 0.5, 0.1807, 0.0234], ["O", "2b", 0.5, 0.1987, 0.1951], ["O", "2b", 0.5, 0.3353, 0.8845], ["O", "2b", 0.5, 0.3386, 0.3364], ["O", "2b", 0.5, 0.3861, 0.4933], ["O", "2b", 0.5, 0.3862, 0.7319], ["O", "2b", 0.5, 0.4526, 0.1142]], "relaxed_in": "r²SCAN", "starting_structure": "a calculated one from the Alexandria database"}, "ground_state": {"method": "r²SCAN", "program": "our DFT code", "energy_above_hull_meV_per_atom": 91, "magnetic_order": "none"}, "run_times": {"this_property": ["Our DFT code, r²SCAN single point with Bader charges (44 atoms, 144 k-points): 67 s on 16 vCPUs (AMD EPYC)."]}}